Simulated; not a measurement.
{"material": "C49-TiSi₂ on InP(110)", "family": "semiconductors under one contact", "design": {"semiconductor": "InP", "face": "(110)", "contact": "C49-TiSi2"}, "name": "C49-TiSi₂ on InP(110)", "semiconductor": "InP", "semiconductor_face": "(110)", "contact": "C49-TiSi2", "contact_structure": "C49", "contact_space_group": "Cmcm", "spin": "none, so any magnetic order is left out", "terminating_element": null, "segregated_element": null, "method": "Periodic cells of alternating semiconductor and contact, each with two interfaces and its own orientation of the contact, which takes the strain. The learned potential PET-MAD chose each cell's endings and arrangement. Our DFT code then relaxed all but the semiconductor's middle in r²SCAN (PAW, 480 eV). A barrier joins r²SCAN's Fermi level to the bulk's HSE06 band edges through the electrostatic potential in that middle, with spin–orbit coupling in the valence edge. It and the interface energy are means of the cell's two interfaces. The interface energy is against the bulk semiconductor and the strained contact, whose strain energy is the learned potential's, at the chemical potentials given, which are in the middle of any range that is left free, and against the pure element for any added atoms. That with no reservoir has each cell at the potentials that favour it least, of those that the two crystals allow. A relaxation has settled once its forces are under 0.12 eV/Å and the next step promises under 0.03 eV, or once they are under 0.35 eV/Å and two steps have gained under 0.03 eV.", "check_against_measurements": {"summary": "The calculated electron barriers were compared with 84 published values, for cleanly laid metals and a few silicides on 16 semiconductors, and their difference between two semiconductors under one contact was 0.42 eV off (root mean square), or 0.38 eV without two partly finished cases. Diamond, SiC, GaN and ZnO were then set aside, as their barriers had been 0.6 to 1.2 eV off in separate checks of changing the contact, and on the other eleven it was 0.30 eV off, against 0.58 eV for predicting none, with barriers that were 0.16 eV too low on average, and nearly 0.4 eV on ZnS, ZnTe and CdTe. The difference between two contacts on one III–V crystal was worse than predicting none, and so was that between two nitrides or other such compounds on Si or Ge. On Ge, counting a later comparison, six of the seven contacts that were calculated under 0.35 eV measure 0.49 to 0.60. The ordered alloys, InAs, GaSb, AlSb, AlP, BP, BAs, BeTe, CdSe, the polar faces of CdS, compound contacts on any of these but Si and Ge, hole barriers, interface energies and the effect of changing the face are unchecked.", "properties": {"electron barrier": {"bar": "missed, with an error in a change of 0.42 eV, against a bar of 0.40 and 1.50 for predicting no change, once two partly finished cases are counted", "least_change_taken_as_resolved": "0.45 eV"}}, "failed": {"a barrier's change between two contacts on one III–V crystal": "an error in a change of 0.22 eV, against a bar of 0.40 and 0.17 for predicting no change", "a barrier's change between two nitrides or other such compounds on Si or Ge": "an error in a change of 0.36 eV, against a bar of 0.40 and 0.26 for predicting no change"}}, "notes": ["every interface is clean and at 0 K; the search lets the outer 3 to 4 Å of each crystal mix, which for a reactive metal can take up most or all of the contact, as that may be only 11 Å thick", "the search is short and can miss the lowest arrangement, and the barriers have no image lowering or band bending", "the k-mesh is shifted to leave out the zone's centre, so states at a band's very edge aren't sampled; a negative barrier means that the Fermi level lies in the band, and its size is rough", "VASP supplied the band edges' small steps from the k-mesh to the true extrema, and the spin–orbit shift"], "caution": "Some of these results are doubtful; see the notes after them.", "electron_barrier_eV": 0.42, "hole_barrier_eV": 0.91, "hse06_band_gap_eV": 1.34, "interface_energy_J_per_m2": 0.47, "interface_energy_with_no_reservoir_J_per_m2": 1.35, "values_are": "means over the cells", "cells_without_a_result": 0, "barrier_standard_error_eV": 0.19, "barrier_standard_error_is": "from the difference between a cell's two interfaces", "chemical_potentials_against_the_elements_eV": {"In": -0.38, "P": -0.38, "Ti": -0.83, "Si": -0.41}, "cells": [{"contact_face": "(010)", "contact_strains_percent": [1.4, -3.4], "area_angstrom2": 73.9, "formula": "In36P41Si60Ti37", "electron_barrier_eV": 0.36, "hole_barrier_eV": 0.97, "interface_energy_J_per_m2": 0.34, "rough_electron_barriers_at_the_semiconductors_upper_and_lower_faces_from_the_field_in_its_middle_eV": [-0.01, 0.74], "k_mesh": [4, 4, 1], "largest_force_eV_per_angstrom": 0.063, "relaxation_settled": true, "thickest_mixed_layer_angstrom": 2.2, "contact_atoms": 97, "contact_atoms_over_3.6_angstrom_from_the_semiconductors": 60, "structure_from_the_learned_potential": {"lattice_angstrom": [[4.174, 5.904, 0.0], [-8.349, 5.904, 0.0], [1.154, 1.359, 44.649]], "species": ["Si", "Si", "Si", "Si", "Si", "Si", "Si", "Si", "Si", "Si", "Si", "Si", "Ti", "Ti", "Ti", "Ti", "Ti", "Ti", "P", "P", "P", "P", "P", "P", "In", "In", "P", "In", "In", "In", "P", "P", "In", "P", "In", "In", "In", "In", "P", "P", "P", "In", "In", "In", "P", "P", "P", "In", "In", "In", "P", "P", "P", "In", "In", "In", "P", "P", "P", "In", "In", "In", "P", "P", "P", "In", "In", "In", "P", "P", "P", "P", "In", "P", "In", "P", "In", "In", "In", "P", "In", "P", "P", "P", "P", "In", "In", "In", "In", "Ti", "In", "P", "P", "P", "P", "P", "Ti", "Ti", "Ti", "Ti", "Ti", "Ti", "Si", "Si", "Si", "Si", "Si", "Si", "Si", "Si", "Si", "Si", "Si", "Si", "Ti", "Ti", "Ti", "Ti", "Ti", "Ti", "Si", "Si", "Si", "Si", "Si", "Si", "Si", "Si", "Si", "Si", "Si", "Si", "Ti", "Ti", "Ti", "Ti", "Ti", "Ti", "Si", "Si", "Si", "Si", "Si", "Si", "Si", "Si", "Si", "Si", "Si", "Si", "Ti", "Ti", "Ti", "Ti", "Ti", "Ti", "Si", "Si", "Si", "Si", "Si", "Si", "Si", "Si", "Si", "Si", "Si", "Si", "Ti", "Ti", "Ti", "Ti", "Ti", "Ti"], "cartesian_positions_angstrom": [[-0.354, 4.118, -14.428], [1.738, 7.075, -14.416], [-1.044, 9.04, -14.406], [-3.13, 6.088, -14.395], [-5.923, 8.054, -14.394], [-3.829, 11.002, -14.392], [2.081, 4.616, -14.376], [-0.694, 6.581, -14.372], [-2.782, 3.63, -14.372], [-0.008, 1.656, -14.37], [-3.483, 8.545, -14.365], [-5.565, 5.595, -14.35], [-1.692, 5.095, -12.383], [0.351, 8.036, -12.38], [1.001, 3.165, -12.378], [3.097, 6.081, -12.367], [-2.426, 9.985, -12.37], [-4.517, 7.082, -12.358], [0.692, 5.599, -11.664], [-4.927, 9.5, -11.55], [-2.062, 7.538, -11.54], [-1.402, 2.643, -11.512], [-4.143, 4.653, -11.488], [-6.979, 6.564, -11.476], [-3.709, 10.786, -9.657], [1.594, 2.784, -9.575], [-3.938, 4.289, -9.328], [-1.819, 8.664, -9.267], [-1.507, 3.346, -9.029], [-0.036, 5.613, -7.529], [-6.253, 7.458, -7.346], [1.995, 7.369, -7.33], [-4.208, 5.93, -7.339], [-2.043, 7.263, -7.213], [-0.057, 0.105, -7.194], [-2.087, 8.855, -5.218], [-6.262, 8.855, -5.218], [-2.087, 2.952, -5.218], [-4.174, 4.428, -5.218], [-4.174, 10.331, -5.218], [0.0, 4.428, -5.218], [-4.174, 5.904, -3.131], [-4.174, 11.807, -3.131], [0.0, 5.904, -3.131], [-2.087, 7.38, -3.131], [-6.262, 7.38, -3.131], [2.087, 7.38, -3.131], [-2.087, 8.855, -1.044], [-6.262, 8.855, -1.044], [-2.087, 2.952, -1.044], [-4.174, 4.428, -1.044], [-4.174, 10.331, -1.044], [0.0, 4.428, -1.044], [-4.174, 5.904, 1.044], [-8.349, 5.904, 1.044], [0.0, 5.904, 1.044], [-2.087, 7.38, 1.044], [-6.262, 7.38, 1.044], [2.087, 7.38, 1.044], [-2.087, 8.855, 3.131], [-6.262, 8.855, 3.131], [-2.087, 2.952, 3.131], [-4.174, 4.428, 3.131], [-4.174, 10.331, 3.131], [0.0, 4.428, 3.131], [-4.174, 5.904, 5.218], [-8.349, 5.904, 5.218], [0.0, 5.904, 5.218], [-2.087, 7.38, 5.218], [-6.262, 7.38, 5.218], [2.087, 7.38, 5.218], [-4.18, 10.282, 7.264], [-2.075, 8.855, 7.288], [-0.004, 4.407, 7.294], [-2.101, 2.957, 7.307], [-4.184, 4.434, 7.305], [-6.285, 8.832, 7.327], [4.164, 5.91, 9.242], [-0.037, 5.904, 9.34], [-2.105, 7.374, 9.352], [-4.182, 5.898, 9.39], [2.075, 7.356, 9.393], [-6.269, 7.424, 9.557], [-3.899, 10.481, 11.436], [0.035, 4.548, 11.465], [-2.064, 8.609, 11.574], [-1.502, 2.507, 11.648], [2.283, 3.321, 11.804], [-4.018, 4.523, 11.812], [-6.749, 6.448, 11.925], [-0.51, 6.387, 13.235], [0.104, 1.503, 13.588], [-5.474, 5.563, 13.756], [-2.691, 3.52, 13.815], [-3.342, 8.348, 13.859], [2.096, 4.612, 14.146], [-3.771, 10.831, 14.544], [-5.796, 8.035, 14.556], [-0.947, 8.989, 14.562], [-3.114, 5.936, 14.618], [1.977, 7.034, 14.629], [-0.26, 3.876, 14.65], [-6.848, 6.461, 16.55], [-1.973, 7.437, 16.545], [0.803, 5.479, 16.549], [0.451, 7.928, 16.579], [-4.763, 9.417, 16.584], [-1.625, 4.991, 16.591], [-4.07, 4.494, 16.592], [-1.28, 2.522, 16.622], [-2.325, 9.908, 16.606], [-4.421, 6.955, 16.621], [3.256, 5.98, 16.636], [1.145, 3.002, 16.648], [-2.685, 3.506, 18.6], [-0.59, 6.463, 18.592], [-5.47, 5.48, 18.591], [-3.364, 8.425, 18.584], [0.122, 1.525, 18.619], [2.197, 4.494, 18.579], [-3.029, 5.968, 19.231], [-0.941, 8.921, 19.237], [-5.801, 7.937, 19.246], [-3.72, 10.878, 19.244], [-0.243, 3.998, 19.23], [1.845, 6.95, 19.236], [-4.07, 4.493, 20.793], [-1.98, 7.441, 20.79], [-6.849, 6.456, 20.798], [-4.762, 9.41, 20.804], [-1.286, 2.524, 20.794], [0.799, 5.475, 20.789], [-4.414, 6.95, 21.441], [-2.328, 9.9, 21.442], [1.151, 3.016, 21.44], [3.235, 5.964, 21.44], [-1.634, 4.982, 21.439], [0.454, 7.935, 21.44], [-5.458, 5.476, 23.409], [-3.37, 8.428, 23.41], [0.108, 1.54, 23.408], [2.195, 4.492, 23.408], [-2.675, 3.508, 23.409], [-0.588, 6.46, 23.408], [-3.022, 5.969, 23.45], [-0.935, 8.92, 23.451], [-5.805, 7.937, 23.45], [-3.718, 10.889, 23.45], [-0.239, 4.001, 23.45], [1.848, 6.953, 23.45], [-4.068, 4.492, 25.419], [-1.981, 7.443, 25.419], [-6.85, 6.459, 25.419], [-4.764, 9.41, 25.419], [-1.284, 2.523, 25.419], [0.803, 5.475, 25.42], [-4.418, 6.951, 26.069], [-2.331, 9.904, 26.07], [1.15, 3.014, 26.07], [3.237, 5.966, 26.069], [-1.635, 4.984, 26.07], [0.452, 7.936, 26.069], [-5.46, 5.476, 27.627], [-3.376, 8.428, 27.625], [0.109, 1.536, 27.625], [2.194, 4.491, 27.626], [-2.681, 3.511, 27.626], [-0.59, 6.46, 27.627], [-5.807, 7.933, 28.275], [-3.719, 10.883, 28.267], [-0.243, 3.996, 28.256], [1.847, 6.954, 28.265], [-3.025, 5.972, 28.268], [-0.943, 8.919, 28.264]]}, "structure_relaxed_in_r2scan": {"lattice_angstrom": [[4.174, 5.904, 0.0], [-8.349, 5.904, 0.0], [1.141, 1.359, 44.652]], "species": ["Si", "Si", "Si", "Si", "Si", "Si", "Si", "Si", "Si", "Si", "Si", "Si", "Ti", "Ti", "Ti", "Ti", "Ti", "Ti", "P", "P", "P", "P", "P", "P", "In", "In", "P", "In", "In", "In", "P", "P", "In", "P", "In", "In", "In", "In", "P", "P", "P", "In", "In", "In", "P", "P", "P", "In", "In", "In", "P", "P", "P", "In", "In", "In", "P", "P", "P", "In", "In", "In", "P", "P", "P", "In", "In", "In", "P", "P", "P", "P", "In", "P", "In", "P", "In", "In", "In", "P", "In", "P", "P", "P", "P", "In", "In", "In", "In", "Ti", "In", "P", "P", "P", "P", "P", "Ti", "Ti", "Ti", "Ti", "Ti", "Ti", "Si", "Si", "Si", "Si", "Si", "Si", "Si", "Si", "Si", "Si", "Si", "Si", "Ti", "Ti", "Ti", "Ti", "Ti", "Ti", "Si", "Si", "Si", "Si", "Si", "Si", "Si", "Si", "Si", "Si", "Si", "Si", "Ti", "Ti", "Ti", "Ti", "Ti", "Ti", "Si", "Si", "Si", "Si", "Si", "Si", "Si", "Si", "Si", "Si", "Si", "Si", "Ti", "Ti", "Ti", "Ti", "Ti", "Ti", "Si", "Si", "Si", "Si", "Si", "Si", "Si", "Si", "Si", "Si", "Si", "Si", "Ti", "Ti", "Ti", "Ti", "Ti", "Ti"], "cartesian_positions_angstrom": [[-0.349, 4.117, -14.418], [1.747, 7.074, -14.409], [-1.029, 9.036, -14.405], [-3.12, 6.083, -14.395], [-5.904, 8.049, -14.385], [-3.82, 10.997, -14.378], [2.091, 4.608, -14.371], [-0.683, 6.578, -14.374], [-2.773, 3.624, -14.373], [0.001, 1.655, -14.372], [-3.466, 8.54, -14.37], [-5.555, 5.587, -14.363], [-1.695, 5.097, -12.377], [0.367, 8.037, -12.38], [1.015, 3.153, -12.389], [3.103, 6.09, -12.364], [-2.408, 9.98, -12.378], [-4.494, 7.07, -12.356], [0.703, 5.59, -11.657], [-4.906, 9.508, -11.589], [-2.055, 7.538, -11.547], [-1.376, 2.669, -11.522], [-4.133, 4.628, -11.49], [-6.966, 6.555, -11.482], [-3.732, 10.79, -9.666], [1.59, 2.767, -9.575], [-3.949, 4.293, -9.324], [-1.851, 8.669, -9.278], [-1.506, 3.373, -9.025], [-0.058, 5.629, -7.54], [-6.273, 7.449, -7.338], [1.975, 7.384, -7.344], [-4.214, 5.939, -7.337], [-2.051, 7.269, -7.204], [-0.085, 0.106, -7.21], [-2.087, 8.855, -5.218], [-6.262, 8.855, -5.218], [-2.087, 2.952, -5.218], [-4.174, 4.428, -5.218], [-4.174, 10.331, -5.218], [0.0, 4.428, -5.218], [-4.174, 5.904, -3.131], [-4.174, 11.807, -3.131], [0.0, 5.904, -3.131], [-2.087, 7.38, -3.131], [-6.262, 7.38, -3.131], [2.087, 7.38, -3.131], [-2.087, 8.855, -1.044], [-6.262, 8.855, -1.044], [-2.087, 2.952, -1.044], [-4.174, 4.428, -1.044], [-4.174, 10.331, -1.044], [0.0, 4.428, -1.044], [-4.174, 5.904, 1.044], [-8.349, 5.904, 1.044], [0.0, 5.904, 1.044], [-2.087, 7.38, 1.044], [-6.262, 7.38, 1.044], [2.087, 7.38, 1.044], [-2.087, 8.855, 3.131], [-6.262, 8.855, 3.131], [-2.087, 2.952, 3.131], [-4.174, 4.428, 3.131], [-4.174, 10.331, 3.131], [0.0, 4.428, 3.131], [-4.174, 5.904, 5.218], [-8.349, 5.904, 5.218], [0.0, 5.904, 5.218], [-2.087, 7.38, 5.218], [-6.262, 7.38, 5.218], [2.087, 7.38, 5.218], [-4.168, 10.294, 7.273], [-2.065, 8.857, 7.286], [0.002, 4.402, 7.276], [-2.095, 2.952, 7.315], [-4.175, 4.434, 7.302], [-6.271, 8.837, 7.33], [4.172, 5.926, 9.265], [-0.042, 5.89, 9.324], [-2.106, 7.376, 9.34], [-4.164, 5.896, 9.385], [2.064, 7.356, 9.395], [-6.25, 7.419, 9.523], [-3.919, 10.487, 11.466], [-0.016, 4.522, 11.429], [-2.063, 8.61, 11.57], [-1.529, 2.457, 11.69], [2.238, 3.319, 11.778], [-4.037, 4.529, 11.816], [-6.678, 6.423, 11.908], [-0.471, 6.383, 13.226], [0.146, 1.489, 13.613], [-5.493, 5.554, 13.8], [-2.708, 3.549, 13.834], [-3.342, 8.352, 13.846], [2.099, 4.602, 14.155], [-3.775, 10.843, 14.55], [-5.795, 8.052, 14.567], [-0.966, 8.991, 14.592], [-3.12, 5.944, 14.643], [1.999, 7.019, 14.639], [-0.249, 3.86, 14.667], [-6.852, 6.462, 16.567], [-1.976, 7.437, 16.565], [0.793, 5.479, 16.569], [0.454, 7.932, 16.582], [-4.759, 9.415, 16.615], [-1.627, 4.989, 16.591], [-4.071, 4.494, 16.602], [-1.28, 2.521, 16.616], [-2.331, 9.898, 16.613], [-4.421, 6.963, 16.628], [3.252, 5.975, 16.649], [1.139, 3.004, 16.652], [-2.68, 3.51, 18.629], [-0.591, 6.463, 18.606], [-5.469, 5.48, 18.612], [-3.37, 8.431, 18.616], [0.116, 1.53, 18.638], [2.199, 4.495, 18.612], [-3.025, 5.967, 19.242], [-0.937, 8.922, 19.249], [-5.806, 7.938, 19.26], [-3.718, 10.885, 19.265], [-0.242, 4.002, 19.246], [1.843, 6.954, 19.249], [-4.067, 4.492, 20.798], [-1.982, 7.444, 20.789], [-6.848, 6.458, 20.809], [-4.763, 9.411, 20.805], [-1.289, 2.527, 20.799], [0.801, 5.477, 20.795], [-4.415, 6.951, 21.442], [-2.329, 9.905, 21.444], [1.149, 3.017, 21.44], [3.237, 5.968, 21.442], [-1.631, 4.986, 21.442], [0.452, 7.934, 21.441], [-5.458, 5.475, 23.421], [-3.373, 8.427, 23.422], [0.107, 1.539, 23.423], [2.195, 4.491, 23.423], [-2.676, 3.509, 23.421], [-0.591, 6.46, 23.422], [-3.022, 5.968, 23.446], [-0.938, 8.919, 23.447], [-5.807, 7.935, 23.447], [-3.719, 10.887, 23.446], [-0.243, 3.999, 23.444], [1.845, 6.954, 23.445], [-4.068, 4.492, 25.422], [-1.982, 7.444, 25.419], [-6.851, 6.458, 25.42], [-4.764, 9.412, 25.423], [-1.285, 2.525, 25.421], [0.802, 5.474, 25.424], [-4.417, 6.952, 26.072], [-2.329, 9.902, 26.075], [1.153, 3.014, 26.072], [3.236, 5.967, 26.07], [-1.635, 4.986, 26.072], [0.453, 7.935, 26.068], [-5.46, 5.475, 27.625], [-3.374, 8.426, 27.625], [0.106, 1.537, 27.62], [2.194, 4.492, 27.623], [-2.679, 3.506, 27.618], [-0.589, 6.461, 27.623], [-5.809, 7.936, 28.258], [-3.718, 10.884, 28.256], [-0.246, 4.0, 28.242], [1.845, 6.954, 28.25], [-3.022, 5.964, 28.253], [-0.94, 8.92, 28.252]]}}, {"contact_face": "(010)", "contact_strains_percent": [2.5, -4.4], "area_angstrom2": 73.9, "formula": "In36P41Si60Ti38", "electron_barrier_eV": 0.48, "hole_barrier_eV": 0.85, "interface_energy_J_per_m2": 0.59, "rough_electron_barriers_at_the_semiconductors_upper_and_lower_faces_from_the_field_in_its_middle_eV": [0.42, 0.55], "k_mesh": [4, 4, 1], "largest_force_eV_per_angstrom": 0.107, "relaxation_settled": true, "thickest_mixed_layer_angstrom": 1.8, "contact_atoms": 98, "contact_atoms_over_3.6_angstrom_from_the_semiconductors": 61, "structure_from_the_learned_potential": {"lattice_angstrom": [[4.174, 5.904, 0.0], [-8.349, 5.904, 0.0], [-5.46, -0.334, 45.355]], "species": ["Si", "Si", "Si", "Si", "Si", "Si", "Si", "Si", "Si", "Si", "Si", "Si", "Ti", "Ti", "Ti", "Ti", "Ti", "Ti", "Ti", "P", "P", "P", "P", "P", "P", "Ti", "In", "In", "In", "P", "In", "P", "P", "In", "In", "In", "In", "In", "P", "P", "P", "In", "In", "In", "P", "P", "P", "In", "In", "In", "P", "P", "P", "In", "In", "In", "P", "P", "P", "In", "In", "In", "P", "P", "P", "In", "In", "In", "P", "P", "P", "P", "In", "In", "P", "P", "In", "P", "In", "P", "In", "In", "P", "In", "In", "P", "P", "P", "In", "In", "In", "P", "In", "P", "P", "P", "P", "Ti", "Ti", "Ti", "Ti", "Ti", "Ti", "Si", "Si", "Si", "Si", "Si", "Si", "Si", "Si", "Si", "Si", "Si", "Si", "Ti", "Ti", "Ti", "Ti", "Ti", "Ti", "Si", "Si", "Si", "Si", "Si", "Si", "Si", "Si", "Si", "Si", "Si", "Si", "Ti", "Ti", "Ti", "Ti", "Ti", "Ti", "Si", "Si", "Si", "Si", "Si", "Si", "Si", "Si", "Si", "Si", "Si", "Si", "Ti", "Ti", "Ti", "Ti", "Ti", "Ti", "Si", "Si", "Si", "Si", "Si", "Si", "Si", "Si", "Si", "Si", "Si", "Si", "Ti", "Ti", "Ti", "Ti", "Ti", "Ti"], "cartesian_positions_angstrom": [[-2.63, 9.77, -14.223], [-4.7, 6.842, -14.215], [0.936, 2.844, -14.211], [3.019, 5.787, -14.209], [-5.019, 9.264, -14.178], [-4.414, 4.408, -14.129], [-7.105, 6.313, -14.158], [-1.438, 2.302, -14.112], [-1.828, 4.912, -14.082], [0.145, 7.7, -14.085], [-2.268, 7.319, -14.104], [0.585, 5.3, -14.1], [-2.949, 3.361, -12.398], [-3.972, 10.744, -12.173], [-6.072, 7.79, -12.161], [-0.226, 3.762, -12.127], [1.778, 6.568, -12.125], [-3.447, 6.029, -12.116], [-1.456, 8.865, -12.115], [-5.762, 5.354, -11.384], [-3.7, 8.332, -11.231], [2.032, 4.278, -11.231], [-0.156, 1.428, -11.073], [0.21, 7.8, -10.571], [-1.928, 4.798, -10.564], [-1.829, 2.524, -9.692], [-4.305, 4.308, -9.446], [0.995, 3.436, -8.981], [-3.241, 9.362, -8.894], [-1.981, 1.512, -7.414], [0.087, 5.843, -7.441], [-2.045, 7.465, -7.406], [-6.253, 7.502, -7.402], [-8.25, 5.847, -7.374], [-4.142, 6.024, -7.214], [-2.087, 8.855, -5.218], [-6.262, 8.855, -5.218], [-2.087, 2.952, -5.218], [-4.174, 4.428, -5.218], [-4.174, 10.331, -5.218], [0.0, 4.428, -5.218], [-4.174, 5.904, -3.131], [-4.174, 11.807, -3.131], [0.0, 5.904, -3.131], [-2.087, 7.38, -3.131], [-6.262, 7.38, -3.131], [2.087, 7.38, -3.131], [-2.087, 8.855, -1.044], [-6.262, 8.855, -1.044], [-2.087, 2.952, -1.044], [-4.174, 4.428, -1.044], [-4.174, 10.331, -1.044], [0.0, 4.428, -1.044], [-4.174, 5.904, 1.044], [-8.349, 5.904, 1.044], [0.0, 5.904, 1.044], [-2.087, 7.38, 1.044], [-6.262, 7.38, 1.044], [2.087, 7.38, 1.044], [-2.087, 8.855, 3.131], [-6.262, 8.855, 3.131], [-2.087, 2.952, 3.131], [-4.174, 4.428, 3.131], [-4.174, 10.331, 3.131], [0.0, 4.428, 3.131], [-4.174, 5.904, 5.218], [-8.349, 5.904, 5.218], [0.0, 5.904, 5.218], [-2.087, 7.38, 5.218], [-6.262, 7.38, 5.218], [2.087, 7.38, 5.218], [-4.16, 10.262, 7.236], [-2.106, 2.997, 7.243], [2.058, 2.957, 7.298], [-4.177, 4.461, 7.33], [-0.023, 4.464, 7.362], [-2.054, 8.81, 7.377], [2.064, 7.317, 9.222], [-4.175, 11.75, 9.27], [-6.26, 7.316, 9.338], [-4.104, 5.926, 9.441], [-0.085, 5.937, 9.502], [-2.088, 7.528, 9.63], [-2.043, 2.904, 11.273], [-6.245, 8.832, 11.372], [-4.268, 10.452, 11.445], [-4.039, 4.488, 11.589], [0.016, 4.406, 11.622], [-2.108, 9.056, 11.997], [2.879, 6.467, 12.753], [-3.218, 6.32, 13.342], [-5.659, 7.386, 13.495], [-0.899, 4.481, 14.132], [-1.835, 9.432, 14.71], [1.019, 7.397, 14.914], [1.577, 2.625, 14.955], [3.792, 5.471, 14.961], [-3.617, 3.816, 15.543], [-1.316, 7.096, 15.551], [-6.417, 5.959, 15.558], [-4.273, 8.997, 15.58], [-0.778, 1.892, 15.668], [1.503, 5.085, 15.682], [-2.481, 5.474, 17.424], [-5.259, 7.434, 17.511], [-4.909, 4.988, 17.523], [-2.838, 7.927, 17.529], [0.296, 3.522, 17.555], [-2.135, 3.029, 17.575], [-0.052, 5.972, 17.581], [-0.397, 8.432, 17.586], [-3.175, 10.391, 17.608], [0.651, 1.046, 17.654], [2.396, 6.466, 17.67], [2.747, 4.005, 17.663], [1.699, 2.518, 19.575], [-3.865, 6.451, 19.532], [-1.1, 4.498, 19.559], [3.794, 5.469, 19.63], [-1.787, 9.412, 19.58], [0.988, 7.453, 19.604], [-0.741, 2.04, 20.17], [-6.293, 5.97, 20.162], [-3.526, 4.008, 20.147], [1.34, 4.982, 20.169], [-4.219, 8.905, 20.159], [-1.446, 6.949, 20.144], [0.656, 1.05, 21.802], [-4.909, 4.985, 21.801], [-2.135, 3.024, 21.799], [2.741, 3.997, 21.8], [-2.825, 7.932, 21.798], [-0.052, 5.972, 21.797], [2.389, 6.462, 22.404], [-3.171, 10.394, 22.405], [-0.395, 8.43, 22.404], [0.304, 3.51, 22.404], [-5.259, 7.443, 22.404], [-2.482, 5.479, 22.404], [-0.736, 2.036, 24.385], [-6.303, 5.972, 24.385], [-3.52, 4.005, 24.386], [1.351, 4.988, 24.385], [-4.215, 8.924, 24.385], [-1.433, 6.956, 24.386], [3.786, 5.481, 24.397], [-1.781, 9.418, 24.398], [1.003, 7.449, 24.396], [1.699, 2.529, 24.399], [-3.868, 6.466, 24.4], [-1.085, 4.497, 24.398], [0.66, 1.046, 26.384], [-4.92, 4.991, 26.385], [-2.13, 3.019, 26.374], [2.746, 3.997, 26.388], [-2.833, 7.942, 26.387], [-0.043, 5.97, 26.379], [2.401, 6.456, 26.977], [-3.176, 10.397, 26.989], [-0.4, 8.437, 26.976], [0.313, 3.506, 26.977], [-5.26, 7.448, 26.99], [-2.487, 5.485, 26.976], [3.789, 5.47, 28.63], [-1.79, 9.417, 28.63], [1.002, 7.448, 28.59], [1.707, 2.527, 28.628], [-3.872, 6.47, 28.63], [-1.086, 4.496, 28.591], [1.35, 4.988, 29.202], [-4.215, 8.921, 29.317], [-1.434, 6.956, 29.191], [-0.743, 2.038, 29.177], [-6.305, 5.972, 29.26], [-3.518, 4.001, 29.181]]}, "structure_relaxed_in_r2scan": {"lattice_angstrom": [[4.174, 5.904, 0.0], [-8.349, 5.904, 0.0], [-5.457, -0.352, 45.419]], "species": ["Si", "Si", "Si", "Si", "Si", "Si", "Si", "Si", "Si", "Si", "Si", "Si", "Ti", "Ti", "Ti", "Ti", "Ti", "Ti", "Ti", "P", "P", "P", "P", "P", "P", "Ti", "In", "In", "In", "P", "In", "P", "P", "In", "In", "In", "In", "In", "P", "P", "P", "In", "In", "In", "P", "P", "P", "In", "In", "In", "P", "P", "P", "In", "In", "In", "P", "P", "P", "In", "In", "In", "P", "P", "P", "In", "In", "In", "P", "P", "P", "P", "In", "In", "P", "P", "In", "P", "In", "P", "In", "In", "P", "In", "In", "P", "P", "P", "In", "In", "In", "P", "In", "P", "P", "P", "P", "Ti", "Ti", "Ti", "Ti", "Ti", "Ti", "Si", "Si", "Si", "Si", "Si", "Si", "Si", "Si", "Si", "Si", "Si", "Si", "Ti", "Ti", "Ti", "Ti", "Ti", "Ti", "Si", "Si", "Si", "Si", "Si", "Si", "Si", "Si", "Si", "Si", "Si", "Si", "Ti", "Ti", "Ti", "Ti", "Ti", "Ti", "Si", "Si", "Si", "Si", "Si", "Si", "Si", "Si", "Si", "Si", "Si", "Si", "Ti", "Ti", "Ti", "Ti", "Ti", "Ti", "Si", "Si", "Si", "Si", "Si", "Si", "Si", "Si", "Si", "Si", "Si", "Si", "Ti", "Ti", "Ti", "Ti", "Ti", "Ti"], "cartesian_positions_angstrom": [[-2.625, 9.762, -14.252], [-4.697, 6.827, -14.242], [0.925, 2.841, -14.25], [3.009, 5.795, -14.243], [-5.029, 9.258, -14.214], [-4.382, 4.386, -14.162], [-7.11, 6.304, -14.197], [-1.476, 2.315, -14.154], [-1.862, 4.879, -14.123], [0.161, 7.727, -14.109], [-2.266, 7.305, -14.15], [0.562, 5.311, -14.152], [-2.949, 3.356, -12.273], [-3.984, 10.75, -12.207], [-6.081, 7.781, -12.187], [-0.25, 3.78, -12.175], [1.764, 6.581, -12.159], [-3.424, 6.026, -12.152], [-1.44, 8.843, -12.163], [-5.735, 5.317, -11.434], [-3.714, 8.339, -11.232], [2.013, 4.276, -11.291], [-0.184, 1.433, -11.157], [0.201, 7.78, -10.524], [-1.905, 4.805, -10.546], [-1.823, 2.546, -9.678], [-4.36, 4.297, -9.421], [0.94, 3.496, -9.017], [-3.397, 9.294, -8.854], [-1.98, 1.498, -7.405], [0.075, 5.873, -7.412], [-2.067, 7.463, -7.398], [-6.243, 7.535, -7.437], [-8.225, 5.864, -7.367], [-4.161, 6.024, -7.201], [-2.087, 8.855, -5.218], [-6.262, 8.855, -5.218], [-2.087, 2.952, -5.218], [-4.174, 4.428, -5.218], [-4.174, 10.331, -5.218], [0.0, 4.428, -5.218], [-4.174, 5.904, -3.131], [-4.174, 11.807, -3.131], [0.0, 5.904, -3.131], [-2.087, 7.38, -3.131], [-6.262, 7.38, -3.131], [2.087, 7.38, -3.131], [-2.087, 8.855, -1.044], [-6.262, 8.855, -1.044], [-2.087, 2.952, -1.044], [-4.174, 4.428, -1.044], [-4.174, 10.331, -1.044], [0.0, 4.428, -1.044], [-4.174, 5.904, 1.044], [-8.349, 5.904, 1.044], [0.0, 5.904, 1.044], [-2.087, 7.38, 1.044], [-6.262, 7.38, 1.044], [2.087, 7.38, 1.044], [-2.087, 8.855, 3.131], [-6.262, 8.855, 3.131], [-2.087, 2.952, 3.131], [-4.174, 4.428, 3.131], [-4.174, 10.331, 3.131], [0.0, 4.428, 3.131], [-4.174, 5.904, 5.218], [-8.349, 5.904, 5.218], [0.0, 5.904, 5.218], [-2.087, 7.38, 5.218], [-6.262, 7.38, 5.218], [2.087, 7.38, 5.218], [-4.151, 10.267, 7.224], [-2.098, 3.028, 7.217], [2.06, 2.977, 7.278], [-4.162, 4.501, 7.35], [-0.015, 4.491, 7.37], [-2.033, 8.832, 7.387], [2.065, 7.363, 9.195], [-4.183, 11.799, 9.216], [-6.248, 7.336, 9.304], [-4.054, 5.997, 9.455], [-0.076, 5.989, 9.5], [-2.06, 7.607, 9.683], [-1.981, 2.934, 11.244], [-6.264, 8.894, 11.29], [-4.271, 10.471, 11.362], [-3.937, 4.587, 11.598], [0.039, 4.477, 11.619], [-2.019, 9.294, 11.889], [3.074, 6.538, 12.717], [-3.563, 6.062, 13.806], [-5.764, 7.383, 13.373], [-0.93, 4.497, 14.124], [-1.902, 9.287, 14.54], [0.999, 7.331, 14.86], [1.62, 2.554, 14.966], [3.786, 5.467, 14.946], [-3.658, 3.711, 15.56], [-1.308, 7.045, 15.575], [-6.407, 5.888, 15.531], [-4.278, 8.987, 15.575], [-0.778, 1.876, 15.654], [1.486, 5.052, 15.679], [-2.494, 5.424, 17.442], [-5.262, 7.399, 17.518], [-4.921, 4.939, 17.531], [-2.852, 7.894, 17.549], [0.296, 3.486, 17.554], [-2.14, 2.992, 17.588], [-0.064, 5.933, 17.604], [-0.414, 8.391, 17.598], [-3.171, 10.344, 17.592], [0.651, 0.998, 17.637], [2.387, 6.433, 17.665], [2.753, 3.968, 17.661], [1.698, 2.484, 19.605], [-3.874, 6.424, 19.555], [-1.102, 4.466, 19.596], [3.793, 5.437, 19.645], [-1.792, 9.382, 19.618], [0.987, 7.416, 19.639], [-0.744, 2.008, 20.184], [-6.297, 5.939, 20.178], [-3.53, 3.976, 20.169], [1.339, 4.95, 20.187], [-4.222, 8.878, 20.18], [-1.45, 6.92, 20.169], [0.654, 1.025, 21.806], [-4.913, 4.96, 21.809], [-2.137, 2.997, 21.805], [2.739, 3.972, 21.811], [-2.828, 7.909, 21.809], [-0.051, 5.946, 21.804], [2.387, 6.438, 22.402], [-3.173, 10.371, 22.407], [-0.397, 8.405, 22.405], [0.3, 3.486, 22.402], [-5.262, 7.417, 22.406], [-2.483, 5.457, 22.404], [-0.741, 2.014, 24.39], [-6.307, 5.949, 24.393], [-3.525, 3.983, 24.392], [1.346, 4.968, 24.392], [-4.218, 8.9, 24.393], [-1.437, 6.934, 24.393], [3.784, 5.456, 24.409], [-1.786, 9.395, 24.413], [0.998, 7.427, 24.409], [1.695, 2.506, 24.413], [-3.872, 6.442, 24.416], [-1.089, 4.474, 24.412], [0.654, 1.031, 26.408], [-4.918, 4.973, 26.405], [-2.132, 3.001, 26.391], [2.74, 3.984, 26.4], [-2.831, 7.921, 26.411], [-0.045, 5.952, 26.403], [2.394, 6.445, 26.981], [-3.178, 10.377, 26.99], [-0.394, 8.418, 26.984], [0.306, 3.49, 26.988], [-5.261, 7.434, 26.994], [-2.484, 5.46, 26.984], [3.788, 5.459, 28.614], [-1.788, 9.404, 28.623], [1.001, 7.43, 28.606], [1.701, 2.509, 28.624], [-3.875, 6.45, 28.62], [-1.086, 4.478, 28.608], [1.355, 4.969, 29.202], [-4.219, 8.907, 29.271], [-1.434, 6.941, 29.188], [-0.742, 2.018, 29.181], [-6.307, 5.957, 29.253], [-3.52, 3.985, 29.184]]}}], "notes_on_the_results": {"notes": ["in cells 1 and 2 the two interfaces together are rich in the semiconductor's anions, as the search could choose among a face's endings and add atoms; a real contact with fewer to draw on could have another barrier", "at electron barriers under 0.09 eV the Fermi level is inside r²SCAN's own conduction band, whose electrons may hold the barrier up", "in all of its cells the two crystals have mixed, so the interface isn't abrupt: the barrier there is that of the mixed layer found, and not of the contact's own crystal and face, and the interface energy includes the heat of that reaction, as far as this thin cell and short search let it go", "the search could add or remove atoms at the chemical potentials given, as if from a reservoir, and the interface energy includes what that gained; had the two crystals been their only source, with pure elements left over, the same cells would give 1.35 J/m², or less if those elements reacted in turn"]}, "run_times": ["structure search with the learned potential PET-MAD, 4 runs (98 to 175 atoms): 546 to 1,198 s each on 16 vCPUs (AMD EPYC).", "r²SCAN relaxation in our DFT code, 2 runs (174 to 175 atoms): 159 to 314 s each on 16 vCPUs (AMD EPYC).", "r²SCAN single point in our DFT code (174 atoms): 1,723 s on 16 vCPUs (AMD EPYC).", "r²SCAN single point in our DFT code (175 atoms): 259 s on 16 vCPUs (AMD EPYC)."]}